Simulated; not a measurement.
{"formula": "RbYbO2", "space_group": "R-3m", "property": "surface energy and band edges", "of": {"face": "(1 0 -1 1)", "termination": "half a plane of Rb, with O at 0.66 Å beneath it as cut"}, "method": {"name": "r²SCAN on a slab", "program": "dft", "known_error": "Magnets with a gap are untested, and on ten faces of other crystals ionisation energies were on average 0.8 eV too low in r²SCAN and 0.4 eV off in HSE06, and up to 1.7 and 1.1 too low."}, "notes": ["The slab was started in the crystal's magnetic order, and no other was tried at the face.", "Its f electrons can settle in other orbitals than the crystal's, which isn't checked directly. In our tests that moved a metal's surface energy by about 0.1 J/m², and made an oxide's far too high.", "The moments are sizes, for each element's outermost atoms, however deep those lie. Each is within a sphere whose radius is about 0.4 of its atom's shortest bond, so a change in that bond at the face changes the value by that alone.", "The cut leaves half of one plane on each side, and a face that ends in a whole plane can have very different values.", "The cut breaks 13.4 Rb–O (2.89 Å) and 8.9 Yb–O (2.27 Å) bonds per nm², for the two new faces together.", "The slab's atoms weren't shaken in DFT, so any distortion that orders the orbitals at the face may have been missed. In our tests with a U on six faces whose ions have a choice of orbitals, shaking lowered two surface energies, by 12 and 23%.", "The slab is bare and stoichiometric. A learned potential (PET-OMat) chose its cut and starting positions, from which r²SCAN relaxed it, with its middle held. A reconstruction may have been missed.", "The remaining notes are on the crystal's structure and ground state.", "r²SCAN binds trivalent Yb too weakly, by about 0.6 eV for each Yb atom beyond its usual error, and divalent YbCl₂ by 0.4, in our tests against measurement. It also puts Yb's filled 4f levels too high, which narrows the gap of a compound of divalent Yb or closes it.", "Beside the open 4f shell of trivalent Ce, Eu or Yb, the gap in r²SCAN usually opens at the 4f levels, and was 4 to 8 times too narrow in our tests on five oxides.", "With spin–orbit coupling a gap in r²SCAN is usually too narrow, so it needn't be nearer the real one than the gap without.", "r²SCAN can choose the wrong magnetic order, or give one to a crystal that really has none."], "caution": "Some of these results are doubtful; see the notes after them.", "structure": {"cell": {"a": 3.426, "c": 19.375}, "sites": [["Rb", "3a", 0, 0, 0], ["Yb", "3b", 0, 0, 0.5], ["O", "6c", 0, 0, 0.2244]], "relaxed_in": "r²SCAN", "starting_structure": "a measured one from the Crystallography Open Database", "slab": {"atoms": 56, "thickness_A": 20.5, "surface_cell": {"a": 6.75, "b": 6.85, "gamma": 75.3}}}, "values": {"surface_energy_J_per_m2": 0.75, "ionisation_energy_eV": 1.89, "electron_affinity_eV": 1.28, "gap_at_face_eV": 0.62, "tensile_surface_stress_averaged_over_directions_N_per_m": 0.5, "outer_atoms_move_out_from_slab_middle_A": {"Rb": 0.81}, "moment_within_spheres_of_topmost_atoms_μB": {"Yb": 0.88}, "their_moment_within_spheres_in_the_crystal_μB": {"Yb": 0.91}}, "ground_state": {"method": "r²SCAN", "program": "dft", "energy_above_hull_meV_per_atom": 0, "magnetic_order": "ferromagnetic", "kind_of_order_is_decided_in_this_method": false}, "notes_on_the_results": {"notes": ["Those differ slightly, which adds to the error of any difference between the runs, and can by itself fail a check.", "Relaxing moves Rb atoms by up to 1.3 Å, so the values are of a face that has rearranged, and may no longer end as it was cut.", "A calculation of the band edges in HSE06 failed.", "The values leave out spin–orbit coupling, which takes the crystal's gap from 0.62 to 0.39 eV, and can move both band edges.", "The remaining notes are on the crystal's structure and ground state.", "The magnetic order is undecided, since the lowest states are too close to rank with confidence."]}, "run_times": {"this_property": ["The learned potential PET-OMat, first guess at the structure, which DFT may not use (4 atoms): 9 s on 4 vCPUs (AMD EPYC).", "The learned potential PET-OMat, screening and relaxations of candidate slabs, 3 runs (at most 96 atoms): from 23 s (1 face) to 2.3 min (13 faces) on 16 vCPUs (AMD EPYC), summing to 3.6 min.", "r²SCAN relaxation in a fixed cell, 7 runs (spin-polarised, cell with vacuum): from 22 s (16 atoms, 28 k-points, 4 steps) to 3.3 min (56 atoms, 16 k-points, 6 steps) on 16 vCPUs (AMD EPYC), summing to 9.4 min.", "r²SCAN single point, 8 runs (spin-polarised): from 15 s (24 atoms, 15 k-points, cell with vacuum) to 3.4 min (56 atoms, 25 k-points, cell with vacuum) on 16 vCPUs (AMD EPYC), summing to 8.2 min.", "r²SCAN single point (4 atoms, 504 k-points, spin-polarised): 27 s on 4 vCPUs (AMD EPYC).", "r²SCAN single point with band energies, 2 runs (spin-polarised, cell with vacuum): 75 s (32 atoms, 36 k-points, bands at 28 k-points) and 4.1 min (56 atoms, 25 k-points, bands at 20 k-points) on 16 vCPUs (AMD EPYC).", "r²SCAN single point with band energies, 2 runs (4 atoms, bands at 1 k-point, spin-polarised): 5 s (108 k-points) and 10 s (432 k-points) on 4 vCPUs.", "HSE06 single point with band energies (4 atoms, 108 k-points, bands at 3 k-points, spin-polarised): 31 s on 16 vCPUs (AMD EPYC).", "HSE06 single point, with its SCF unconverged, 3 runs (spin-polarised, cell with vacuum): from 4.4 min (24 atoms, 15 k-points) to 16 min (40 atoms, 9 k-points) on 16 vCPUs (AMD EPYC), summing to 36 min.", "HSE06 single point (24 atoms, 15 k-points, spin-polarised, cell with vacuum): 48 min on 16 vCPUs (AMD EPYC).", "r²SCAN single point (16 atoms, 160 k-points, spin-polarised, cell with vacuum): 7.7 min on 16 vCPUs (AMD EPYC).", "r²SCAN single point (24 atoms, 160 k-points, spin-polarised, cell with vacuum): 41 min on 32 vCPUs (AMD EPYC).", "r²SCAN single point, with its SCF unconverged (24 atoms, 160 k-points, spin-polarised, cell with vacuum): 14 min on 16 vCPUs (AMD EPYC).", "Together these used 57 vCPU-hours.", "These runs were for 3 cuts of its faces together."]}}